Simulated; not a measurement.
{"formula": "Y3ZnGa3", "space_group": "C2/m", "property": "relaxed structure and formation energy", "method": {"name": "r²SCAN", "program": "dft", "known_error": "On alloys and other crystals with few anions or none in our tests, it missed measured formation enthalpies by 0.05 eV per atom and volumes by 1.5% on average. Its competing phases and elements may have used any of our builds. Put on one zero, their energies agreed within 0.13 meV per atom in nine of ten, but about one magnetic run in fifty ended in another state."}, "notes": ["A learned potential took the relaxation's first steps, and DFT finished it. No distortion of lower symmetry was looked for, except any that an order of spins or orbitals brings, so the crystal may be unstable against one.", "The hull is built from a list of measured and predicted phases of these elements, in the same method. Most of those were relaxed by a learned potential and then loosely by DFT, which in a few left the potential's cell as it was.", "In our tests the cohesive energies of 22 transition metals missed by 0.4 eV per atom on average, and a compound carries its elements' errors in proportion.", "The states at the Fermi level are averaged over about 0.1 eV.", "A label such as Y1 counts that element's sites, in the structure's order.", "The formation energy is relative to hcp Y (ferromagnetic in r²SCAN, unlike the real metal; the moments lower that metal by about 40 meV per Y atom), hcp Zn and α-Ga.", "Our list of phases has no other structure of this formula, so none was compared."], "caution": "Some of these results are doubtful; see the notes after them.", "values": {"formation_energy_eV_per_atom": -0.709, "energy_above_hull_meV_per_atom": 18, "cohesive_energy_eV_per_atom": 3.9, "band_gap_eV": 0.0, "states_at_fermi_level_per_eV_per_atom": 0.42, "unenhanced_sommerfeld_coefficient_mJ_per_K2_per_mol_of_atoms": 1.0, "density_g_per_cm3": 5.82, "volume_Å3_per_atom": 22.07, "magnetic_order": "ferromagnetic", "kind_of_order_is_decided_in_this_method": true, "net_moment_μB_per_formula_unit": 0.65, "dimensions_of_bonding": 3, "is_polar": false, "nearest_neighbours_Å": {"Zn–Ga": 2.53, "Ga–Ga": 2.57, "Y–Ga": 3.01}, "neighbours": {"Y1": "7 Ga at 3.02 to 3.35 Å, 4 Zn (2 at 3.08, 1 at 3.19 and 1 at 3.21 Å) and 4 Y (1 at 3.65, 1 at 3.73 and 2 at 3.84 Å)", "Y2": "7 Ga at 3.05 to 3.16 Å and 6 Y at 3.55 to 3.85 Å", "Y3": "6 Ga at 3.01 to 3.14 Å, 2 Zn at 3.25 Å and 6 Y at 3.55 to 3.84 Å", "Zn": "4 Ga (2 at 2.53, 1 at 2.59 and 1 at 2.83 Å) and 6 Y at 3.08 to 3.25 Å", "Ga1": "3 Zn (2 at 2.53 and 1 at 2.83 Å), 1 Ga at 2.62 Å and 6 Y at 3.07 to 3.35 Å", "Ga2": "2 Ga at 2.57 and 2.61 Å (104° apart) and 7 Y at 3.01 to 3.16 Å", "Ga3": "1 Zn at 2.59 Å, 1 Ga at 2.61 Å (Zn–Ga–Ga 109°) and 7 Y at 3.02 to 3.14 Å"}, "shortest_distances_of_other_pairs_Å": {"Zn–Zn": 3.69}, "lowest_mixture_of_other_formulas": [{"formula": "YGa", "space_group": "Cmcm", "share_of_atoms": 0.571, "formation_energy_eV_per_atom": -0.764, "structure_is_from": "the Materials Project"}, {"formula": "YZnGa", "space_group": "P6_3mc", "share_of_atoms": 0.429, "formation_energy_eV_per_atom": -0.677, "structure_is_by_analogy": true}], "energy_above_that_mixture_meV_per_atom": 18}, "structure": {"cell": {"a": 10.723, "b": 4.344, "c": 14.166, "beta": 110.52}, "sites": [["Y", "4i", 0.038, 0, 0.3812], ["Y", "4i", 0.1021, 0, 0.9213], ["Y", "4i", 0.2435, 0, 0.2228], ["Zn", "4i", 0.2531, 0, 0.6059], ["Ga", "4i", 0.3706, 0, 0.4554], ["Ga", "4i", 0.3894, 0, 0.9252], ["Ga", "4i", 0.463, 0, 0.7677]], "relaxed_in": "r²SCAN", "before_relaxation": {"source": "a calculated one from the Alexandria database", "space_group": "C2/m", "cell": {"a": 10.759, "b": 4.381, "c": 14.184, "beta": 110.25}, "sites": [["Y", "4i", 0.0376, 0, 0.3811], ["Y", "4i", 0.1022, 0, 0.9214], ["Y", "4i", 0.2433, 0, 0.2219], ["Zn", "4i", 0.2538, 0, 0.6068], ["Ga", "4i", 0.3702, 0, 0.4543], ["Ga", "4i", 0.3873, 0, 0.9256], ["Ga", "4i", 0.4656, 0, 0.7681]]}}, "notes_on_the_results": {"notes": ["The relaxed crystal is itself among the listed phases, one from Alexandria.", "DFT often gives a metal weak moments that the real one lacks, so this one's may not be real."]}, "run_times": {"relaxation_and_ground_state": ["The learned potential PET-MAD, first guess at the structure, which DFT may not use (14 atoms): 11 s on 4 vCPUs (AMD EPYC).", "r²SCAN single point, 2 runs (14 atoms): 17 s (120 k-points, light settings) and 33 s (36 k-points, spin-polarised) on 4 vCPUs (AMD EPYC).", "r²SCAN single point, 10 runs: from 11 s (14 atoms, 120 k-points, spin-polarised, light settings) to 52 s (28 atoms, 60 k-points, spin-polarised, light settings) on 16 vCPUs (AMD EPYC), summing to 3.8 min.", "r²SCAN relaxation, 2 runs (14 atoms, 144 k-points, 5 steps): 16 s and 28 s (spin-polarised) on 16 vCPUs (AMD EPYC).", "r²SCAN single point with band energies (14 atoms, 288 k-points, bands at 236 k-points, spin-polarised): 59 s on 16 vCPUs (AMD EPYC).", "Together these used 92 vCPU-minutes."]}}